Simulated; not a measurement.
{"formula": "ErCd3", "space_group": "Cmcm", "property": "surface energy and work function", "of": {"face": "(0 1 0)", "termination": "Cd, with Er at 0.46 Å beneath it as cut"}, "method": {"name": "r²SCAN on a slab", "program": "our DFT code", "known_error": "In our r²SCAN tests, work functions were 0.2 eV too low on average and up to 0.7 (37 faces of 16 crystals), and five elements' mean surface energies within 21% of measurement; compounds' are untested."}, "notes": ["The surface stress is rough: in our test on one face of a metal, it went from 0.8 to 1.9 N/m with the mesh and the thickness.", "The cut breaks 23.5 Er–Cd (3.15 to 3.29 Å) and 11.8 Cd–Cd (3.18 Å) bonds per nm², for the two new faces together.", "The slab is bare and stoichiometric. A learned potential (PET-OMat) chose its cut and starting positions, from which r²SCAN relaxed it. A reconstruction may have been missed, and no other thickness was tried.", "The remaining notes are on the crystal's structure and ground state.", "Er is calculated as trivalent, with its 4f electrons held in the core, so their moment and levels are left out. Its PAW file is pslibrary's, regenerated with an added f projector that was set by agreement with VASP."], "values": {"surface_energy_J_per_m2": 0.95, "work_function_eV": 3.6, "tensile_surface_stress_averaged_over_directions_N_per_m": 0.6, "outer_atoms_move_out_from_slab_middle_A": {"Cd": -0.1}}, "structure": {"cell": {"a": 7.085, "b": 10.733, "c": 4.796}, "sites": [["Er", "4c", 0, 0.1338, 0.25], ["Cd", "4c", 0, 0.6763, 0.25], ["Cd", "8g", 0.215, 0.4053, 0.25]], "relaxed_in": "r²SCAN", "starting_structure": "a calculated one from the Materials Project", "slab": {"atoms": 24, "thickness_A": 16.1, "surface_cell": {"a": 4.8, "b": 7.08, "gamma": 90.0}}}, "ground_state": {"method": "r²SCAN", "program": "our DFT code", "energy_above_hull_meV_per_atom": 0, "magnetic_order_without_4f_moments": "none"}, "notes_on_the_results": {"notes": ["Another cut of this face gives 0.97 J/m²."]}, "run_times": {"this_property": ["The learned potential PET-OMat, first guess at the structure, which DFT may not use (8 atoms): 8 s on 4 vCPUs (AMD EPYC).", "The learned potential PET-OMat, screening and relaxations of candidate slabs, 3 runs (at most 112 atoms): from 27 s (1 face) to 2.3 min (12 faces) on 16 vCPUs (AMD EPYC), summing to 3.7 min.", "Our DFT code, r²SCAN relaxation in a fixed cell, 4 runs (24 atoms, cell with vacuum, 4 steps): from 35 s to 43 s (both of those: 48 k-points) on 16 vCPUs (AMD EPYC), summing to 2.5 min.", "Our DFT code, r²SCAN single point, 7 runs: from 15 s (8 atoms, 1,134 k-points) to 40 s (24 atoms, 96 k-points, cell with vacuum) on 16 vCPUs (AMD EPYC), summing to 3.4 min.", "Together these used 2.6 vCPU-hours.", "These runs were for 4 cuts of its faces together."]}}